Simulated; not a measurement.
{"formula": "CdThBr6", "space_group": "R-3", "property": "refractive index and optical absorption", "method": {"name": "r²SCAN+rVV10 by independent particles, moved to HSE06's gap, without excitons, local fields, phonons or spin–orbit coupling", "program": "dft", "known_error": "In our tests on 54 crystals with direct gaps over 1.2 eV, it missed the refractive index measured below the gap by 3% on average, while Abbe numbers were about a quarter too high, and absorption near the edge was often only half the measured."}, "notes": ["The onsets rest on HSE06's gap, which is too narrow in such halides, and leave out excitons, which lower a real edge and so take back part of that error. In our tests on five, that gap lay from 1.5 eV under the measured edge of absorption to 0.3 above it.", "Coordinates of k are in the reciprocal axes of the conventional cell.", "The remaining notes are on the crystal's structure and ground state.", "The gap of a halide in r²SCAN+rVV10 is typically 25 to 35% too narrow, by our tests."], "caution": "Some of these results are doubtful; see the notes after them.", "structure": {"cell": {"a": 6.838, "c": 19.211}, "sites": [["Cd", "3a", 0, 0, 0], ["Th", "3b", 0, 0, 0.5], ["Br", "18f", 0.0046, 0.3276, 0.7485]], "relaxed_in": "r²SCAN+rVV10", "starting_structure": "a calculated one from the Alexandria database"}, "values": {"refractive_index_at_long_wavelengths": 2.0, "electronic_permittivity": 4.01, "refractive_index_at_589_nm": 2.07, "birefringence_at_long_wavelengths": 0.002, "birefringence_at_589_nm": 0.004, "abbe_number": 21, "onset_of_direct_absorption_at_1_per_μm_eV": 4.21, "onset_above_band_gap_eV": 0.11, "onset_of_direct_absorption_at_10_per_μm_eV": 4.48, "direct_absorption_at_589_nm_per_μm": 0, "efficiency_of_an_ideal_solar_cell_0.5_μm_thick_by_direct_absorption_percent": 0.0}, "ground_state": {"method": "r²SCAN+rVV10", "program": "dft", "energy_above_hull_meV_per_atom": 68, "magnetic_order": "none"}, "notes_on_the_results": {"notes": ["Every transition is moved up by 0.60 eV, which makes the least direct gap 4.14 eV, as in HSE06. The band gap in HSE06 is 4.10 eV, and without phonons nothing is absorbed between the two.", "The transition across r²SCAN+rVV10's least direct gap, at the zone-boundary point k = (0, 0.5, 1), is forbidden or nearly so: its Kane energy 2|p|²/m is under 0.01 eV. The first transition at that point whose mean Kane energy is 1 eV or more lies 1.08 eV higher.", "The polarisations' onsets lie close together: their spread, from where one reaches 1 per μm to where all do, is 0.04 eV.", "Up to 11 eV, the mean ε₂, smoothed by 0.1 eV, has peaks of 6.1 at 5.9 eV and 5.4 at 8.3 eV.", "Spin–orbit coupling, which is left out, narrows the least direct gap by 0.06 eV, and may move the onsets by as much."]}, "run_times": {"this_property": ["HSE06 single point with band energies (8 atoms, 25 k-points, bands at 4 k-points): 9 s on 16 vCPUs (Intel Xeon).", "r²SCAN+rVV10 single point with independent-particle optics (8 atoms, 4×4×4 k-mesh, 95 bands, k·p interpolation between the k-points): 40 s on 4 vCPUs (Intel Xeon).", "r²SCAN+rVV10 single point with independent-particle optics (8 atoms, 4×4×4 k-mesh, 1 k-point for the optics, 34 empty bands): 29 s on 4 vCPUs (Intel Xeon).", "Together these used 7.0 vCPU-minutes."]}}